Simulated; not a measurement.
{"formula": "Sr3CaNi", "space_group": "Pm-3m", "property": "orbital make-up of the electronic states", "method": {"name": "r²SCAN, with Löwdin's projections of the states", "program": "our DFT code", "known_error": "In our tests on 61 crystals, our DFT code and VASP agreed within 0.05 eV on a centre and 1 point on a share nine times in ten, but another choice of orbitals often changes a share by 10 to 60% of itself, and typically moves a centre by 0.1 eV, or by 0.3 for an early metal's d and 0.7 for a metal's p."}, "notes": ["Our DFT code projects the states on free atoms' orbitals, made orthogonal by Löwdin's method, and our own script averages over energy, so counts and shares are approximate.", "A shell's centre is the mean energy of the middle 80% of its filled states, over all its element's atoms, and its marks are the means around their 10% and 90% points. Its count includes its share of the bonds, so a formally empty shell has one too.", "Energies are from the Fermi level, and states are counted down to −12 eV. A shell may have gaps between its marks, so its centre is a mean and needn't be a level. Weight in a distant band can pull a mark far out, and the centre too.", "Densities of states are of both spins, and are converged to about 5%, except beside narrow peaks and in dips. Those at the Fermi level are averaged over about 0.1 eV, so beside a steep edge they take in its tail.", "The rest of the states lies in shells that aren't named, such as most elements' outer s, or in no orbital, as between the atoms. Most metals' empty p shells aren't projected on, so their neighbours' counts and shares take in part of that weight.", "The empty d shells of Sr and Ca are projected on for the shares, and not for the counts.", "The d shells of Sr and Ca are wide enough to take in part of the neighbours' states, so their weight at the Fermi level can be too high."], "values": {"filled_shells": {"Ni 3d": {"electrons_per_atom": 9.2, "centre_eV": -1.3, "lower_mark_eV": -1.4, "upper_mark_eV": -1.1}}, "states_at_the_fermi_level_per_eV_per_atom": 0.65, "mean_states_per_eV_per_atom_in_ranges_from_the_fermi_level": {"−1.5 to 0 eV": 1.87, "−0.3 to 0 eV": 0.74, "0 to 0.3 eV": 0.55, "0 to 1.5 eV": 1.34}, "shares_at_the_fermi_level_percent": {"Sr 4d": 53, "Ca 3d": 18, "Ni 3d": 5, "the rest": 23}, "states_at_the_fermi_level_per_eV_per_atom_of_its_element": {"Sr 4d": 0.57, "Ca 3d": 0.6, "Ni 3d": 0.18}}, "structure": {"cell": {"a": 5.933}, "sites": [["Sr", "3c", 0, 0.5, 0.5], ["Ca", "1a", 0, 0, 0], ["Ni", "1b", 0.5, 0.5, 0.5]], "relaxed_in": "r²SCAN", "starting_structure": "a calculated one from the Alexandria database"}, "ground_state": {"method": "r²SCAN", "program": "our DFT code", "energy_above_hull_meV_per_atom": 100, "magnetic_order": "none"}, "notes_on_the_results": {"notes": ["Within 1.5 eV of the Fermi level the density of states, per eV and atom and averaged over about 0.1 eV, is highest (7.61) at −1.35 eV. It stays above half of that from −1.43 to −1.23 eV. Within 1.5 eV of the Fermi level it is lowest (0.48) at −0.45 eV."]}, "run_times": {"this_property": ["Our DFT code, r²SCAN single point with density of states, 2 runs (5 atoms, 6×6×6 k-mesh, 11×11×11 k-mesh for the density of states): 31 to 34 s each on 4 vCPUs (Intel Xeon).", "Of these, the runs added for the analysis of the shells (methods run: r²SCAN) used 2.1 vCPU-minutes.", "Of these, the runs added for the analysis of the Fermi level (methods run: r²SCAN) used 2.3 vCPU-minutes.", "A calculation may also rest on runs that weren't added for it."]}}